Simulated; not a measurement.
{"formula": "NdCoGa", "space_group": "Pnma", "property": "altermagnetism and spin splitting", "method": {"name": "r²SCAN", "program": "our DFT code", "known_error": "Its classing of a given order agreed with a second analysis for all 137 antiferromagnets in our tests, so it is as sure as the calculated order and structure."}, "notes": ["In the calculated order, spins are opposed in half of the Co–Co pairs at 3.25 Å and in half at 4.41 Å. The real crystal's pattern can be another.", "The class leaves out the moments of the 4f electrons that are held in the core, and so holds only while those have no order of their own.", "The remaining notes are on the crystal's structure and ground state.", "Nd is calculated as trivalent, with its 4f electrons held in the core, so their moment and levels are left out. Its PAW file is pslibrary's, regenerated with an added f projector that was set by agreement with VASP.", "r²SCAN puts the magnetic metals Cr, Fe and Co too low in energy beside many of their compounds, so one that has been made can seem unstable, most of all where that element is among its competing phases.", "A non-collinear magnetic order, of which none was calculated, may be lower.", "r²SCAN can give a metal moments that are too large, or that the real one lacks, and can choose the wrong order."], "caution": "The crystal's structure or ground state is in some doubt; see the notes after the results.", "structure": {"cell": {"a": 7.536, "b": 4.557, "c": 6.794}, "sites": [["Nd", "4c", 0.0352, 0.25, 0.1857], ["Co", "4c", 0.3587, 0.25, 0.9321], ["Ga", "4c", 0.187, 0.25, 0.615]], "relaxed_in": "r²SCAN", "starting_structure": "a calculated one from the Materials Project"}, "values": {"is_altermagnet_without_4f_moments": false, "largest_spin_moment_within_a_sphere_without_4f_moments_μB": 1.54, "best_other_order_less_best_altermagnet_meV_per_magnetic_atom": -6.0}, "ground_state": {"method": "r²SCAN", "program": "our DFT code", "energy_above_hull_meV_per_atom": 75, "magnetic_order_without_4f_moments": "antiferromagnetic"}, "notes_on_the_results": {"notes": ["It isn't an altermagnet, since a translation takes one spin's atoms to the other's, which makes the two spins' bands the same at every k-point. Of the orders that were searched, the best altermagnet lies 6 meV per Co higher. That compares the best order of each sort on the structure and k-points of the search's rougher runs, and so leaves out what each gains by relaxing.", "The remaining notes are on the crystal's structure and ground state.", "The crystal's relaxation moved far from the starting structure.", "In its magnetic order, a distortion shifts atoms by up to 0.01 Å, which is averaged out in the structure that is given."]}}